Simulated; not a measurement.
{"material": "P6₃/mmc AuSn(10-10) on P4/mmm PdHg(110)", "family": "joints between two conductors", "design": {"substrate": "PdHg", "film": "AuSn", "fit": 1}, "method": "One abrupt interface between two stoichiometric slabs in vacuum, at 0 K, with the film strained to the substrate. Indices are on the axes of each space group's standard setting. Each crystal was relaxed beforehand in r²SCAN+rVV10 in VASP. The learned potential PET-MAD ranked its faces and endings, and with D3 chose the arrangement, and but for magnetic metals and some other magnets set the film's thinning and inner displacements and each slab's far face, which DFT holds as they are. r²SCAN+rVV10 in our DFT code (PAW, 480 eV, dipole correction) relaxed up to 6 Å on each side of the interface, and the same atoms of each slab alone, for up to three pairs of endings. The values are those of the pair with the highest work of separation less the cost of its two cuts, which is the potential's less what the bare slabs gain in DFT.", "check_against_measurements": {"summary": "The works were compared with published values for 30 pairs. The 6 pairs of solid elements, whose values rest on estimated surface energies, were 0.27 J/m² off (root mean square), but the 24 of a metal on a carbide, nitride or boride, mostly measured as liquid drops and then raised by 28% (the median by which the solid metals' calculated surface energies exceed their liquids' measured surface tensions), were 1.3 J/m² too high on average, and their differences hardly beat predicting none (1.15 against 1.26 J/m²). The work functions of 41 faces, nearly all of elements, were 0.31 eV off, and 0.11 eV too low on average. Works between other compounds, and the distance, are unchecked. About a fifth of the library was added after this comparison: most of its magnets, ordered alloys and semimetals, every crystal of over 24 atoms, and those with Pr, Nd or a noble gas.", "properties": {"work of separation": {"bar": "missed, with an error in a change of 1.18 J/m², against a bar of 0.45 and 1.44 for predicting no change", "least_change_taken_as_resolved": "1.45 J/m²"}, "contact potential": {"bar": "missed, with an error in a change of 0.41 eV, against a bar of 0.30 and 0.82 for predicting no change", "least_change_taken_as_resolved": "0.45 eV"}}}, "warnings": ["Nothing tests how far the two crystals would react in time, or whether this interface could be grown. Other faces, endings or oxygen contents can give very different values."], "substrate": {"formula": "PdHg", "space_group": "P4/mmm", "lattice_lengths_A": [3.03, 3.03, 3.791], "face": "(110)", "cells_in_the_ending": 1, "outer_planes_before_relaxing": "PdHg, PdHg at 2.1 Å", "on_the_relaxed_bare_face": "each element's outermost atom lies at a depth of 0.0 Å for Hg and 0.4 Å for Pd", "bare_work_function_eV": 4.52}, "film": {"formula": "AuSn", "space_group": "P6_3/mmc", "lattice_lengths_A": [4.334, 4.334, 5.586], "face": "(10-10)", "cells_in_the_ending": 1, "outer_planes_before_relaxing": "Sn, Au₂ at 1.3 Å, Sn at 2.5 Å", "on_the_relaxed_bare_face": "each element's outermost atom lies at a depth of 0.0 Å for Sn and 1.2 Å for Au", "note": "The lattice lengths are the unstrained crystal's, and the bare levels the strained film's.", "bare_work_function_eV": 4.42}, "fit": "2 cells of AuSn(10-10) on 3 of PdHg(110), with [1-210] along [1-10], in 48.7 Å² and 68 atoms; the film is strained by +1.8% and −1.1% in the plane and −0.2% along its normal", "values": {"work_of_separation_J_per_m2": 1.5, "shortest_distance_across_A": 2.55, "contact_potential_eV": -0.11}, "standard_errors": {}, "definitions": {"work_of_separation_J_per_m2": "The energy to part the interface into two relaxed slabs, with the film still strained.", "shortest_distance_across_A": "The shortest distance between an atom of the substrate and one of the film.", "contact_potential_eV": "The film's work function less the substrate's, on the bare faces that join."}, "search": ["the learned potential PET-MAD, with D3's dispersion, relaxed 32 placings, and has a work of separation of 1.59 J/m² for this one", "PdHg ends, before relaxing and in one cell of its face, in PdHg, PdHg at 2.1 Å", "AuSn ends, before relaxing and in one cell of its face, in Sn, Au₂ at 1.3 Å, Sn at 2.5 Å", "PdHg's (110) is (100) on the fcc-like axes that are often used for it"], "other_endings": [], "bonding": "shortest distance across 2.55 Å (Sn–Pd, the film's atom first); contacts within 1.17 times their covalent radii and 0.7 Å of both atoms' shortest: Sn–Pd 6.2 per nm² at 2.55–2.81 Å, Au–Hg 6.2 per nm² at 2.92–3.03 Å, Sn–Hg 4.1 per nm² at 3.01–3.03 Å, Au–Pd 4.1 per nm² at 3.02–3.04 Å", "structure": {"cell_A": [[0.0, 4.285, 0.0], [-11.372, 0.0, 0.0], [0.0, 0.0, 40.32]], "symbols": "Pd Hg Pd Hg Pd Hg Pd Hg Pd Hg Pd Hg Pd Hg Pd Hg Pd Hg Pd Hg Pd Hg Pd Hg Pd Hg Pd Hg Pd Hg Pd Hg Pd Hg Pd Hg Sn Au Au Sn Sn Au Au Sn Sn Au Au Sn Sn Au Au Sn Sn Au Au Sn Sn Au Au Sn Sn Au Au Sn Sn Au Au Sn", "substrate_atoms": 36, "positions_from_the_learned_potential_A": [[-7.59, 2.14, 7.39], [-5.69, 4.28, 7.03], [-7.59, 0.0, 9.36], [-5.69, 2.14, 9.38], [-7.58, 2.14, 11.5], [-5.69, 4.28, 11.5], [-7.6, 0.0, 13.63], [-5.69, 2.14, 13.64], [-7.64, 2.15, 15.79], [-5.71, 0.01, 15.73], [-7.57, 0.01, 18.0], [-5.63, 2.15, 17.79], [-3.8, 2.14, 7.39], [-1.9, 4.28, 7.03], [-3.8, 0.0, 9.36], [-1.9, 2.14, 9.38], [-3.79, 2.14, 11.5], [-1.9, 4.28, 11.5], [-3.8, 0.0, 13.61], [-1.88, 2.14, 13.62], [-3.73, 2.15, 15.74], [-1.91, 0.0, 15.73], [-3.78, 0.01, 17.82], [-1.96, 2.15, 18.2], [-0.01, 2.14, 7.39], [-9.48, 4.28, 7.03], [-0.0, 0.0, 9.36], [-9.48, 2.14, 9.38], [-0.0, 2.14, 11.5], [-9.48, 4.28, 11.5], [-11.36, 0.0, 13.64], [-9.49, 2.14, 13.64], [-11.37, 2.15, 15.77], [-9.44, 0.0, 15.8], [-0.05, 0.0, 17.72], [-9.56, 2.15, 18.12], [-3.0, 2.21, 33.29], [-4.43, 0.06, 32.13], [-1.57, 0.06, 32.13], [-0.16, 2.2, 31.01], [-3.0, 0.04, 29.66], [-4.42, 2.19, 28.49], [-1.58, 2.19, 28.49], [-0.16, 0.04, 27.23], [-3.0, 2.19, 26.0], [-4.41, 0.04, 24.85], [-1.56, 0.05, 24.76], [-0.12, 2.19, 23.64], [-2.96, 0.04, 22.33], [-4.46, 2.17, 21.27], [-1.62, 2.19, 21.12], [-0.08, 0.05, 20.27], [-8.69, 2.21, 33.29], [-10.12, 0.06, 32.13], [-7.26, 0.06, 32.13], [-5.84, 2.2, 31.01], [-8.69, 0.04, 29.66], [-10.11, 2.19, 28.49], [-7.27, 2.19, 28.49], [-5.85, 0.04, 27.23], [-8.69, 2.19, 26.0], [-10.07, 0.05, 24.83], [-7.29, 0.04, 24.61], [-5.81, 2.19, 23.62], [-8.33, 0.04, 21.97], [-9.99, 2.19, 21.34], [-7.47, 2.16, 20.12], [-5.55, 0.03, 19.92]], "relaxed_positions_A": [[-7.59, 2.14, 7.39], [-5.69, 4.28, 7.03], [-7.59, 0.0, 9.36], [-5.69, 2.14, 9.38], [-7.58, 2.14, 11.5], [-5.69, 4.28, 11.5], [-7.59, 0.0, 13.65], [-5.71, 2.14, 13.64], [-7.63, 2.15, 15.79], [-5.72, 0.01, 15.75], [-7.59, 0.01, 18.0], [-5.62, 2.15, 17.8], [-3.8, 2.14, 7.39], [-1.9, 4.28, 7.03], [-3.8, 0.0, 9.36], [-1.9, 2.14, 9.38], [-3.79, 2.14, 11.5], [-1.9, 4.28, 11.5], [-3.82, 0.0, 13.61], [-1.88, 2.14, 13.61], [-3.76, 2.15, 15.7], [-1.93, 0.0, 15.72], [-3.78, 0.01, 17.8], [-1.95, 2.15, 18.13], [-0.01, 2.14, 7.39], [-9.48, 4.28, 7.03], [-0.0, 0.0, 9.36], [-9.48, 2.14, 9.38], [-0.0, 2.14, 11.5], [-9.48, 4.28, 11.5], [-11.35, 0.0, 13.64], [-9.48, 2.14, 13.64], [-11.36, 2.15, 15.73], [-9.44, 0.0, 15.81], [-0.06, 0.01, 17.68], [-9.58, 2.15, 18.11], [-2.99, 2.21, 33.34], [-4.42, 0.06, 32.18], [-1.56, 0.06, 32.18], [-0.14, 2.2, 31.06], [-2.99, 0.04, 29.71], [-4.41, 2.19, 28.54], [-1.57, 2.19, 28.54], [-0.15, 0.04, 27.28], [-2.99, 2.19, 26.05], [-4.41, 0.04, 24.86], [-1.56, 0.04, 24.8], [-0.1, 2.19, 23.7], [-2.96, 0.03, 22.34], [-4.43, 2.17, 21.29], [-1.59, 2.18, 21.14], [-0.05, 0.03, 20.23], [-8.67, 2.21, 33.34], [-10.11, 0.06, 32.18], [-7.24, 0.06, 32.18], [-5.83, 2.2, 31.06], [-8.67, 0.04, 29.71], [-10.09, 2.19, 28.54], [-7.25, 2.19, 28.54], [-5.83, 0.04, 27.28], [-8.68, 2.19, 26.05], [-10.05, 0.04, 24.84], [-7.28, 0.05, 24.7], [-5.84, 2.19, 23.62], [-8.34, 0.03, 22.03], [-10.0, 2.18, 21.38], [-7.48, 2.16, 20.14], [-5.55, 0.02, 19.93]], "largest_force_eV_per_A": 0.013}, "run_times": ["structure search with the learned potential PET-MAD and D3 (68 atoms): 90 s on 16 vCPUs (Intel Xeon).", "r²SCAN+rVV10 relaxation of a slab in our DFT code, 3 runs (32 to 68 atoms): 30 to 154 s each on 16 vCPUs (AMD EPYC).", "r²SCAN+rVV10 single point of a slab in our DFT code, 3 runs (32 to 68 atoms): 45 to 349 s each on 16 vCPUs (AMD EPYC, Intel Xeon)."]}